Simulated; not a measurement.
{"formula": "Ac5Mo2O12", "space_group": "C2/m", "property": "relaxed structure and formation energy", "method": {"name": "r²SCAN+U (U = 2.7 eV on Mo)", "program": "dft", "known_error": "On oxides and halides with a U in our tests, it missed measured formation enthalpies by 0.03 eV per atom and volumes by 1% on average."}, "notes": ["DFT took every step of the relaxation. No distortion of lower symmetry was looked for, except any that an order of spins or orbitals brings, so the crystal may be unstable against one.", "The values with spin–orbit coupling rest on a further run, with no atom moved and the spins started along c. All the others leave it out.", "The hull is built from a list of measured and predicted phases of these elements, in the same method. Most of those were relaxed by a learned potential and then loosely by DFT, which in a few left the potential's cell as it was.", "The energies of the metals with a U, and of O₂, F₂ and Cl₂, each have a shift that is fitted to measured formation enthalpies.", "A label such as Ac1 counts that element's sites, in the structure's order.", "The formation energy is relative to fcc Ac, Mo's fitted energy and O₂'s fitted energy.", "Our list of phases has no other structure of this formula, so none was compared.", "Actinium has no stable isotope, so this crystal is radioactive.", "r²SCAN+U can choose the wrong magnetic order, or give one to a crystal that really has none."], "caution": "Some of these results are doubtful; see the notes after them.", "structure": {"cell": {"a": 13.236, "b": 6.347, "c": 8.02, "beta": 107.08}, "sites": [["Ac", "2a", 0, 0, 0], ["Ac", "4i", 0.3065, 0, 0.6651], ["Ac", "4i", 0.3114, 0, 0.1431], ["Mo", "4h", 0, 0.2414, 0.5], ["O", "4i", 0.0011, 0, 0.6647], ["O", "4i", 0.4979, 0, 0.6652], ["O", "8j", 0.1555, 0.2485, 0.0808], ["O", "8j", 0.1537, 0.2653, 0.5753]], "relaxed_in": "r²SCAN+U (U = 2.7 eV on Mo)", "before_relaxation": {"source": "a calculated one from the Alexandria database", "space_group": "C2/m", "cell": {"a": 13.33, "b": 6.388, "c": 8.055, "beta": 107.15}, "sites": [["Ac", "2a", 0, 0, 0], ["Ac", "4i", 0.3068, 0, 0.6659], ["Ac", "4i", 0.3101, 0, 0.1426], ["Mo", "4h", 0, 0.2423, 0.5], ["O", "4i", 0.001, 0, 0.6682], ["O", "4i", 0.4982, 0, 0.6681], ["O", "8j", 0.1553, 0.2485, 0.0799], ["O", "8j", 0.1556, 0.2651, 0.5765]]}}, "values": {"formation_energy_eV_per_atom": -3.225, "energy_above_hull_meV_per_atom": 7, "band_gap_eV": 0.0, "states_at_fermi_level_per_eV_per_atom": 0.06, "unenhanced_sommerfeld_coefficient_mJ_per_K2_per_mol_of_atoms": 0.15, "density_g_per_cm3": 7.83, "volume_Å3_per_atom": 16.95, "magnetic_order": "antiferromagnetic", "kind_of_order_is_decided_in_this_method": false, "net_moment_μB_per_formula_unit": 0.0, "formation_energy_with_spin_orbit_eV_per_atom": -3.222, "band_gap_with_spin_orbit_eV": 0.0, "states_at_fermi_level_with_spin_orbit_per_eV_per_atom": 0.06, "dimensions_of_bonding": 3, "is_polar": false, "nearest_neighbours_Å": {"Mo–O": 1.95, "Ac–O": 2.52}, "neighbours": {"Ac1": "6 O (4 at 2.52 and 2 at 2.69 Å) [AcO₆ octahedron, angles 77 to 103°]", "Ac2 and Ac3": "7 O at 2.52 to 2.63 Å", "Mo": "6 O (2 at 1.95, 2 at 2.02 and 2 at 2.11 Å) [MoO₆ octahedron, angles 78 to 100°]", "O1": "2 Mo at 2.02 Å (99° apart) and 1 Ac at 2.69 Å", "O2": "2 Mo at 2.11 Å (102° apart) and 2 Ac at 2.53 and 2.54 Å", "O3": "4 Ac (2 at 2.52 and 2 at 2.53 Å)", "O4": "1 Mo at 1.95 Å and 3 Ac (1 at 2.57, 1 at 2.61 and 1 at 2.63 Å)"}, "shortest_distances_of_other_pairs_Å": {"Mo–Mo": 3.06, "Ac–Mo": 3.59, "Ac–Ac": 3.82}, "lowest_mixture_of_other_formulas": [{"formula": "Ac2MoO6", "space_group": "I4_1/acd", "share_of_atoms": 0.474, "formation_energy_eV_per_atom": -3.137, "structure_is_by_analogy": true}, {"formula": "Ac2O3", "space_group": "P-3m1", "share_of_atoms": 0.263, "formation_energy_eV_per_atom": -3.688, "structure_is_from": "the Materials Project"}, {"formula": "AcMoO3", "space_group": "Pnma", "share_of_atoms": 0.263, "formation_energy_eV_per_atom": -2.944, "structure_is_by_analogy": true}], "energy_above_that_mixture_meV_per_atom": 7, "lower_form_from_a_second_start": {"space_group": "C2/c", "cell": {"a": 13.253, "b": 6.305, "c": 16.127, "beta": 107.22}, "sites": [["Ac", "4a", 0, 0, 0], ["Ac", "8f", 0.188, 0.4991, 0.4283], ["Ac", "8f", 0.1921, 0.4964, 0.6669], ["Mo", "4e", 0, 0.2496, 0.25], ["Mo", "4e", 0, 0.7739, 0.25], ["O", "8f", 0.0016, 0.0021, 0.3357], ["O", "8f", 0.0019, 0.4866, 0.6679], ["O", "8f", 0.1489, 0.2548, 0.7868], ["O", "8f", 0.1552, 0.2488, 0.5391], ["O", "8f", 0.157, 0.2496, 0.0419], ["O", "8f", 0.1574, 0.2697, 0.2879]]}}, "notes_on_the_results": {"notes": ["The states at the Fermi level are averaged over about 0.1 eV. Its bands overlap so little that this average may be what gives it most of them, so they and the Sommerfeld coefficient are only rough.", "A second start reached a lower form with another magnetic state, so the kind of order isn't decided.", "Through its 6 O, Ac1 shares edges with 2 Ac, and corners with 8 Ac (Ac–O–Ac 121 to 124°) and 4 Mo. Through its 7 O, Ac2 shares edges with 6 Ac and 2 Mo, and corners with 3 Ac and 2 Mo. Through its 7 O, Ac3 shares edges with 7 Ac and 2 Mo, and corners with 3 Ac. Through its 6 O, Mo shares edges with 4 Ac and 2 Mo, and corners with 4 Ac.", "Started from a learned potential's guess instead, DFT relaxes the crystal into another form, with space group C2/c and 16.94 Å³ per atom, which is 7 meV per atom lower, and which the energy above the hull doesn't count. That form is ferrimagnetic, with moments of up to 1.08 μB within atomic spheres.", "Neighbours in that form: Ac1 has 6 O (2 at 2.51, 2 at 2.54 and 2 at 2.66 Å) [AcO₆ octahedron, angles 77 to 103°]. Ac2 and Ac3 have 7 O at 2.51 to 2.68 Å. Mo1 has 6 O (2 at 2.00, 2 at 2.08 and 2 at 2.13 Å) [MoO₆ octahedron, angles 77 to 100°]. Mo2 has 6 O (2 at 1.89, 2 at 1.99 and 2 at 2.11 Å) [MoO₆ octahedron, uneven bonds, angles 78 to 97°]. O1 has 2 Mo at 1.99 and 2.08 Å (95° apart) and 1 Ac at 2.66 Å. O2 has 2 Mo at 2.11 and 2.13 Å (102° apart) and 2 Ac at 2.53 and 2.54 Å. O3 and O6 have 1 Mo at 1.89 to 2.00 Å and 3 Ac at 2.54 to 2.68 Å. O4 and O5 have 4 Ac at 2.51 to 2.55 Å. The shortest Mo–Mo distance is 3.00 Å, Ac–Mo 3.57 Å and Ac–Ac 3.83 Å.", "The other values and the later notes are of the crystal, and not of that form.", "The magnetic order is undecided, since the lowest states are too close to rank with confidence.", "Occupations of the d shells' natural orbitals, out of 1 for each spin, with U = 2.7 eV on Mo: Mo, majority 0.98, 0.70, 0.41, 0.35, 0.31 and minority 0.36, 0.33, 0.25, 0.21, 0.15.", "The electrons with a U may settle in several states, and this is the lowest that a search found in this cell.", "Any gap is under 0.05 eV, as the valence and conduction bands touch or nearly do.", "A U works against bonds between atoms of Mo or W, and favours moments in their place. In our tests the U stretched the Mo–Mo pairs of four halides 0.6 to 0.7 Å beyond their measured lengths, which r²SCAN alone missed by 0.2 to 0.3. It stretched two other crystals' by 0.2, and left several as they were. In this crystal, atoms of Mo or W have moments, and their polyhedra share edges or faces. Not all such neighbours really bond. But if these do, their moments, their couplings and the gap may be false, and a form with shorter bonds may be more stable. An oxide may also seem much more stable than it is: of 36 with such moments, the U lowered the energy above the hull in 28, and by over 100 meV per atom in 11.", "With spin–orbit coupling any gap is at most 0.05 eV.", "The crystal comes out as a metal with its U, which suits insulators: a U favours moments, and an order of charges or orbitals that would open a gap can be missed."]}, "run_times": {"relaxation_and_ground_state": ["The learned potential PET-MAD, first guess at the structure, which DFT may not use (19 atoms): 23 s on 4 vCPUs (Intel Xeon).", "r²SCAN+U single point, 18 runs: from 24 s (19 atoms, 72 k-points, light settings) to 3.0 min (19 atoms, 30 k-points, spin-polarised) on 4 vCPUs, summing to 26 min.", "r²SCAN+U single point, 66 runs: from 13 s (19 atoms, 48 k-points, spin-polarised, light settings) to 6.8 min (38 atoms, 144 k-points, spin-polarised) on 16 vCPUs, summing to 77 min.", "r²SCAN+U single point (38 atoms, 144 k-points, spin-polarised): 3.4 min on 32 vCPUs (Intel Xeon).", "r²SCAN+U relaxation, 17 runs: from 59 s (19 atoms, 30 k-points, spin-polarised, 7 steps) to 23 min (38 atoms, 75 k-points, spin-polarised, 12 steps) on 16 vCPUs, summing to 2.1 h.", "r²SCAN+U relaxation (76 atoms, 45 k-points, spin-polarised, 11 steps): 46 min on 32 vCPUs (Intel Xeon).", "r²SCAN+U search for the lowest filling of the orbitals, 6 runs (spin-polarised, light settings): from 41 s (38 atoms, 9 k-points) to 7.0 min (19 atoms, 15 k-points) on 4 vCPUs, summing to 24 min.", "r²SCAN+U search for the lowest filling of the orbitals (38 atoms, 9 k-points, spin-polarised, light settings): 2.5 min on 16 vCPUs (AMD EPYC).", "r²SCAN+U single point with band energies, 3 runs (38 atoms, 144 k-points, spin-polarised): from 3.5 min (bands at 139 k-points) to 5.1 min (bands at 44 k-points) on 16 vCPUs, summing to 13 min.", "r²SCAN+U single point with density of states (38 atoms, 30 k-points, 240-point k-mesh for the density of states, spin-polarised): 2.6 min on 16 vCPUs (AMD EPYC).", "r²SCAN+U+SOC single point with density of states (38 atoms, 30 k-points, 240-point k-mesh for the density of states): 26 min on 16 vCPUs (AMD EPYC).", "r²SCAN+U+SOC single point with band energies (38 atoms, 30 k-points, bands at 12 k-points): 15 min on 32 vCPUs (Intel Xeon).", "Together these used 104 vCPU-hours."]}}